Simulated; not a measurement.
{"title": "an adsorbed RuO₃ taking Cl from the terrace, and leaving as RuO₃Cl, on Ru(0001) with 6 Cl on the cell's terrace", "sort": "a metal adatom's uptake of a ligand, and its desorption", "process": "chemical etching, by neutral molecules or atoms in a vacuum, with no ions, light or solvent", "equation": "*RuO₃ + *Cl → RuO₃Cl(g)", "notation": "A star marks an atom or group that is bound to the metal, and (g) one molecule in the gas. The adatom is written with every ligand that touches it, whether or not that also touches the terrace.", "surface": "Ru(0001), with one Ru adatom as *RuO₃, and 6 further Cl on the terrace in each cell (6.0 per nm²). A learned potential relaxed 240 arrangements, and DFT 3 of the lowest that have just those ligands on the adatom, a further Cl near it and a whole terrace. The lowest that kept those ligands and the terrace in DFT is used, and another form may be lower.", "series": [{"series": "A metal's adatom takes a ligand from the terrace and desorbs (the element that it takes: Cl; the atoms of that element that it already has: 0; its other ligands, which are O atoms: 3; the atoms of that element on the cell's terrace: 6)", "what_changes": "the metal and its face", "here": "Ru on Ru(0001)"}, {"series": "A metal's adatom takes a ligand from the terrace and desorbs (the metal and its face: Ru on Ru(0001); the element that it takes: Cl; the atoms of that element that it already has: 0; the atoms of that element on the cell's terrace: 6)", "what_changes": "its other ligands, which are O atoms", "here": 3}, {"series": "A metal's adatom takes a ligand from the terrace and desorbs (the metal and its face: Ru on Ru(0001); the element that it takes: Cl; the atoms of that element that it already has: 0; its other ligands, which are O atoms: 3)", "what_changes": "the atoms of that element on the cell's terrace", "here": 6}], "method": {"slab": "The slab was cut from the bulk crystal, with 4 atomic layers. The lowest 2 are held at the bulk's places. For this record DFT relaxed all but the 32 held atoms of the slab's 74 (Ru₆₅O₃Cl₆), in a periodic cell of 10.79 by 10.79 Å at 120° (1.01 nm²) that is 22.5 Å high.", "dft": "Plane-wave PAW DFT, with a cutoff of 540 eV (around which the plane waves fade out), a 3×3 mesh of k-points shifted from Γ by 0.5 and 0.5 of a step, Gaussian smearing of 0.2 eV and a dipole correction. Each gas is one molecule in a box, at the same cutoff. Structures were converged on r²SCAN+rVV10's own forces, to 0.03 eV/Å unless a doubt says otherwise, by our optimiser, in which a learned potential only chooses the next point. Each energy is then a single point with a search for lower electronic states, magnetic ones included. The values in rev-vdW-DF2 and RPBE are such single points on r²SCAN+rVV10's structures, and not those methods' own minima or saddles. RPBE has no dispersion term, so can put a state that dispersion binds, as it does a large adsorbed molecule, far too high.", "search": "Paths were searched with the potential PET-MAD (PET-MAD-S 1.6, learned from r²SCAN without spin), with D3(BJ) added. From 6 choices of reacting atoms it relaxed 386 poses with the bonds half made, tried to climb from 19 of them to saddles, and drove the bonds from 40 other starts, and found 22 paths, repeats included. The choices were of these sorts: with Cl pulled along the terrace; with Cl pulled off the terrace. 4 of the lowest paths were then tried in DFT. The record gives the lowest, preferring those without side reactions. Each saddle has a negative curvature in DFT, and was followed down on both sides. A lower path, or another reaction altogether, may exist. Beside those counts, a second search from 55 new starts, with another learned potential, offered DFT two further paths. A further search with the first potential set a terrace's Cl down all around the group, and pulled it in from 7 places where it came to rest. That gave no path, or none that looked clearly better, for DFT to follow. The path leaves out a move of over 1 Å on the terrace. So a learned potential tried 254 hops, turns and uptakes, in search of a whole route, with any minima that the terrace's symmetry or an exchange of like atoms relates taken as one. DFT sized 3 routes, by a few steps of relaxation at new minima, and across the proposed modes of new saddles.", "zero_point_terms": "They are harmonic, from the vibrations of 8 atoms at and around the reacting bonds, with all the others held.", "warnings": "The optimiser's points go through the program's interface for dynamics, which can warn of a trajectory's energy whenever the search jumps to an unrelated structure. A real change of electronic state at a given structure shows against its single point, and is then listed as a doubt."}, "known_errors": ["This sort of step hasn't been checked against measurements. In a related check of 14 measured bonds of H, O, Cl and I atoms to metals, r²SCAN+rVV10 overbound by a mean 12% (28% in the four with a halogen), where RPBE erred by 5%.", "In 25 such steps whose site and path were searched again, from other seeds and harder, the barrier moved by a mean 0.09 eV (16%). It fell by 0.1 to 0.2 eV in four, and rose by 0.1 to 0.5 eV in six. ", "Energies are electronic ones, extrapolated to no smearing, with no zero-point, thermal or entropy terms and no spin–orbit coupling. They hold for this slab and coverage, and the slab's size wasn't varied for this case.", "The adatom stands for one that a step edge, an ion or earlier etching has supplied, and the cost of making it isn't included. Real metals often etch through a thicker reacted layer, or as dimers and trimers, which weren't calculated."], "doubts": ["The leaving molecule has an open shell, for which semilocal DFT without spin–orbit coupling is less sure. That bears only on the energies to the gas.", "Some of these results are doubtful; see the notes after them."], "reacting_bonds": {"mechanism_searched": "The adatom binds one more Cl, which may also stay bound to the terrace. The path ends at the adsorbed RuO₃Cl, if that has a minimum, and the desorption is then given only as an energy.", "bonds_to_form": ["Ru65–Cl71"], "bonds_free_to_break_or_stay": ["Ru51–Cl71", "Ru52–Cl71", "Ru63–Cl71"]}, "outcome": "One saddle was found on the path. The step's largest rise is from the surface before the step to the products apart. The path's end is barely a minimum, and would hardly last. At the barrier's saddle another adsorbed Cl moves most. The barrier counts from before a move of 1.2 Å to the path's start, whose own saddle wasn't located. At the path's end the new ligand is on 1 terrace atom.", "values": [{"quantity": "barrier"}, {"quantity": "reverse barrier"}, {"quantity": "largest rise", "definition": "Each method's own largest rise from one state to a later one, between the reactants and the products, among the states that it calculated. In r²SCAN+rVV10 it's from the surface before the step to the products apart.", "eV": {"r²SCAN+rVV10": 5.51, "rev-vdW-DF2": 4.96, "RPBE": 2.84}, "agreement": "The slab's 2 methods with dispersion span 0.55 eV, or 10% of r²SCAN+rVV10's value.", "zero_point_term_to_add_eV": {"r²SCAN+rVV10": -0.04}}, {"quantity": "reaction energy", "definition": "The energy of the products apart less that of the surface before the step. It's negative where the step releases energy. The surface after is the lowest of 3 relaxed forms.", "eV": {"r²SCAN+rVV10": 5.51, "rev-vdW-DF2": 4.96, "RPBE": 2.84}, "agreement": "The slab's 2 methods with dispersion agree on the sign, and span 0.55 eV, or 10% of r²SCAN+rVV10's value. RPBE, without dispersion, has the same sign as r²SCAN+rVV10.", "zero_point_term_to_add_eV": {"r²SCAN+rVV10": -0.04}}, {"quantity": "reaction energy before anything leaves", "definition": "The energy of the path's end less that of the surface before the step. The path's end may not be the adsorbed product's lowest form.", "eV": {"r²SCAN+rVV10": 0.98, "rev-vdW-DF2": 0.84, "RPBE": 0.69}, "agreement": "The slab's 2 methods with dispersion agree on the sign, and span 0.14 eV, or 14% of r²SCAN+rVV10's value. RPBE, without dispersion, has the same sign as r²SCAN+rVV10.", "zero_point_term_to_add_eV": {"r²SCAN+rVV10": -0.01}}, {"quantity": "desorption energy of what leaves", "definition": "The energy of the products apart less that of the path's end. It includes the surface's relaxation afterwards, and no barrier to it was searched for. The path's end may not be the adsorbed product's lowest form.", "eV": {"r²SCAN+rVV10": 4.52, "rev-vdW-DF2": 4.12, "RPBE": 2.16}, "agreement": "The slab's 2 methods with dispersion agree on the sign, and span 0.40 eV, or 9% of r²SCAN+rVV10's value. RPBE, without dispersion, has the same sign as r²SCAN+rVV10.", "zero_point_term_to_add_eV": {"r²SCAN+rVV10": -0.03}}, {"quantity": "reaction energy to the lowest adsorbed product found", "definition": "The energy of the lowest adsorbed product of a separate search, to which no path was calculated, less that of the surface before the step. In it the adatom is on 3 terrace atoms, and has O at 1.81 Å (on 1 terrace atom), O at 1.82 Å (on 1 terrace atom), O at 1.83 Å (on 1 terrace atom) and Cl at 2.30 Å (clear of the terrace).", "eV": {"r²SCAN+rVV10": 0.43, "rev-vdW-DF2": 0.4, "RPBE": 0.11}, "agreement": "The slab's 2 methods with dispersion agree on the sign, and span 0.03 eV, or 7% of r²SCAN+rVV10's value. RPBE, without dispersion, has the same sign as r²SCAN+rVV10."}, {"quantity": "desorption energy from the lowest adsorbed product found", "definition": "The energy of the products apart less that of this adsorbed product. No barrier to it was searched for.", "eV": {"r²SCAN+rVV10": 5.07, "rev-vdW-DF2": 4.56, "RPBE": 2.73}, "agreement": "The slab's 2 methods with dispersion agree on the sign, and span 0.51 eV, or 10% of r²SCAN+rVV10's value. RPBE, without dispersion, has the same sign as r²SCAN+rVV10."}], "notes": ["In the surface after the step the other adsorbed Cl atoms are in the lowest arrangement that was relaxed for this record, so the energies to the gas include their rearranging."], "states": {"about": "All of these are r²SCAN+rVV10's, unless a key names another method. An atom's number is its place in the cell, and a bonded neighbour is any atom within about 1.3 times the sum of the covalent radii, which at a saddle can be a mere contact. Energies count from the surface before the step, with any arriving gas far away. An imaginary wavenumber is from DFT's curvature along a direction that the optimiser's model gave, so its size is a lower limit. Atoms' moments are Hirshfeld's. Where a molecule has no bound empty level, its LUMO is a state of its box. A d band's centre is taken from 10 eV below the Fermi level to 5 eV above. The dipole is the whole cell's, and is positive where its positive end is on top.", "in_order": [{"state": "the surface before the step", "is": "a minimum", "energy_eV": 0.0, "lengths_Å": {"Ru65–Cl71": 4.48, "Ru51–Cl71": 2.41, "Ru52–Cl71": 2.57, "Ru63–Cl71": 2.57}, "bonded_neighbours_Å": {"Ru51": "Cl71 2.41, 9 Ru at 2.54 to 2.73", "Ru52": "9 Ru at 2.54 to 2.71, Cl71 2.57", "Ru63": "9 Ru at 2.54 to 2.71, Cl71 2.57", "Ru65": "O68 1.80, O67 1.80, O66 1.80, Ru50 2.55, Ru55 2.55, Ru54 2.55", "Cl71": "Ru51 2.41, Ru52 2.57, Ru63 2.57"}, "bader_charges_e": {"Ru51": 0.16, "Ru52": 0.19, "Ru63": 0.19, "Ru65": 1.33, "Cl71": -0.45}, "work_function_eV": 5.58, "d_band_centres_from_the_fermi_level_eV": {"Ru51": -1.83, "Ru52": -1.85, "Ru63": -1.85, "Ru65": -2.43}, "dipole_e_Å": -0.27}, {"state": "the path's start", "is": "a minimum", "energy_eV": 0.42, "lengths_Å": {"Ru65–Cl71": 4.02, "Ru51–Cl71": 2.35, "Ru52–Cl71": 2.57, "Ru63–Cl71": 3.27}, "other_bonds_since_the_reactants": "Ru57–Cl72, Ru60–Cl70, Ru62–Cl74 and Ru63–Cl73 formed, and Ru50–O67, Ru60–Cl74 and Ru62–Cl73 parted"}, {"state": "the saddle", "is": "a saddle", "lengths_Å": {"Ru65–Cl71": 2.71, "Ru51–Cl71": 2.35, "Ru52–Cl71": 3.68, "Ru63–Cl71": 3.61}, "angles_deg": {"Ru51–Cl71–Ru65": 90, "Ru52–Cl71–Ru65": 131, "Ru63–Cl71–Ru65": 127}, "imaginary_wavenumber_per_cm": 50, "bonded_neighbours_Å": {"Ru51": "Cl71 2.35, 9 Ru at 2.58 to 2.72", "Ru52": "9 Ru at 2.56 to 2.77, Cl72 2.75", "Ru63": "9 Ru at 2.55 to 2.77, Cl73 2.56", "Ru65": "O67 1.67, O66 1.85, O68 1.85, Ru50 2.54, Ru55 2.80, Ru54 2.93, Cl71 2.71", "Cl71": "Ru51 2.35, Ru65 2.71"}, "bader_charges_e": {"Ru51": 0.19, "Ru52": 0.15, "Ru63": 0.15, "Ru65": 1.52, "Cl71": -0.48}, "work_function_eV": 5.84, "dipole_e_Å": -0.41, "other_bonds_since_the_reactants": "Ru63–Cl73 formed, and Ru50–O67 parted"}, {"state": "the path's end", "is": "a minimum", "energy_eV": 0.98, "lengths_Å": {"Ru65–Cl71": 2.68, "Ru51–Cl71": 2.36, "Ru52–Cl71": 3.7, "Ru63–Cl71": 3.62}, "bonded_neighbours_Å": {"Ru51": "Cl71 2.36, 9 Ru at 2.58 to 2.72", "Ru52": "9 Ru at 2.56 to 2.77, Cl72 2.59", "Ru63": "9 Ru at 2.55 to 2.77, Cl73 2.57", "Ru65": "O67 1.67, O66 1.85, O68 1.86, Ru50 2.54, Ru55 2.80, Ru54 2.93, Cl71 2.68", "Cl71": "Ru51 2.36, Ru65 2.68"}, "bader_charges_e": {"Ru51": 0.19, "Ru52": 0.15, "Ru63": 0.15, "Ru65": 1.52, "Cl71": -0.48}, "work_function_eV": 5.83, "dipole_e_Å": -0.4, "other_bonds_since_the_reactants": "Ru52–Cl72 and Ru63–Cl73 formed, and Ru50–O67 parted"}, {"state": "the surface after the step", "is": "a minimum", "bonded_neighbours_Å": {"Ru51": "Cl70 2.48, 9 Ru at 2.55 to 2.74", "Ru52": "Cl70 2.47, 9 Ru at 2.56 to 2.73", "Ru63": "Cl69 2.46, 9 Ru at 2.57 to 2.74"}, "bader_charges_e": {"Ru51": 0.12, "Ru52": 0.11, "Ru63": 0.11}, "work_function_eV": 5.11, "dipole_e_Å": 0.0}, {"state": "the leaving gas", "is": "a molecule of RuO₃Cl", "lengths_Å": {"Ru65–Cl71": 2.2}, "bonded_neighbours_Å": {"Ru65": "O66 1.68, O67 1.68, O68 1.71, Cl71 2.20", "Cl71": "Ru65 2.20"}, "bader_charges_e": {"Ru65": 2.12, "Cl71": -0.33}, "moments_muB": {"molecule": 1.0, "Ru65": 0.45, "O68": 0.43}, "homo_lumo_gap_eV": {"r²SCAN+rVV10": 0.74}}]}, "structures": {"about": "Positions in Å of the reacting groups and the atoms that hold them, with the vacuum along +z. The minima and saddles are r²SCAN+rVV10's. The slab is periodic in its plane, so two bonded atoms may be printed a cell apart.", "the path's start": "Ru50 0.01 3.11 12.26; Ru51 -1.37 5.46 12.28; Ru52 -2.71 7.75 12.40; Ru54 2.76 3.08 12.37; Ru55 1.34 5.50 12.36; Ru63 -4.06 5.40 12.29; Ru65 1.25 3.77 14.49; O66 1.33 5.57 14.34; O67 0.13 3.03 15.50; O68 2.94 3.12 14.33; Cl71 -1.76 6.43 14.38", "the saddle": "Ru50 -0.04 3.10 12.30; Ru51 -1.36 5.45 12.31; Ru52 -2.68 7.81 12.29; Ru54 2.71 3.08 12.35; Ru55 1.35 5.50 12.36; Ru63 -4.05 5.40 12.28; Ru65 0.91 3.81 14.55; O66 1.50 5.54 14.28; O67 0.07 2.93 15.70; O68 2.56 3.01 14.27; Cl71 -1.33 5.34 14.66", "the path's end": "Ru50 -0.03 3.10 12.30; Ru51 -1.36 5.44 12.31; Ru52 -2.67 7.81 12.29; Ru54 2.71 3.09 12.35; Ru55 1.36 5.50 12.35; Ru63 -4.05 5.41 12.28; Ru65 0.91 3.82 14.55; O66 1.51 5.55 14.28; O67 0.09 2.93 15.71; O68 2.57 3.03 14.27; Cl71 -1.32 5.31 14.66"}, "notes_on_the_results": {"doubts": ["The path's start lies 0.42 eV above the surface before the step. No path up to it was converged, so a higher saddle may lie there.", "At the saddle none of the step's own bonds is clearly forming or breaking: each is either well beyond a bond's length or little changed by the unstable mode, in which Cl69 moves most. So it's either a very loose saddle or that of another motion on the way, such as a group's turning. Values that rest on it are this path's, and a better path may lie lower."]}, "run_times": ["search for an adatom's site with the learned potential PET-MAD and D3(BJ), 2 runs (74 atoms): 663 to 764 s each on 16 vCPUs (AMD EPYC).", "r²SCAN+rVV10 relaxation, with the learned potential PET-MAD choosing the steps, 12 runs (69 to 74 atoms): 145 to 1,749 s each on 16 vCPUs (AMD EPYC, AMD EPYC 9755, Intel Xeon, Intel Xeon 6975P-C).", "r²SCAN+rVV10 single point, with a search for lower electronic states, 13 runs (69 to 74 atoms): 734 to 1,619 s each on 16 vCPUs (AMD EPYC, Intel Xeon, Intel Xeon 6975P-C).", "r²SCAN+rVV10 relaxations of a molecule in the DFT code, from several shapes and spins (5 atoms): 1,779 s on 8 vCPUs (Intel Xeon).", "starts for a second search with the learned potential PET-MAD and D3(BJ), 2 runs (74 atoms): 197 to 262 s each on 8 vCPUs (AMD EPYC, Intel Xeon).", "searches for saddles and their ends with a learned potential, and not DFT, 9 runs (74 atoms): 20 to 55 s each on one shared H100.", "single points on a second search's paths with the learned potential PET-MAD and D3(BJ), 2 runs (74 atoms): 82 to 91 s each on 4 vCPUs (AMD EPYC, Intel Xeon).", "search for the step's paths with the learned potential PET-MAD and D3(BJ), 2 runs (74 atoms): 978 to 1,205 s each on 16 vCPUs (AMD EPYC, Intel Xeon).", "r²SCAN+rVV10 search for saddles and their ends in the DFT code, with the learned potential PET-MAD choosing the steps (74 atoms): 6,910 s on 16 vCPUs (AMD EPYC).", "relaxations with the learned potential PET-MAD and D3(BJ) (69 atoms): 463 s on 8 vCPUs (AMD EPYC).", "r²SCAN+rVV10 relaxation of a molecule in the DFT code, with the learned potential PET-MAD choosing the steps, 2 runs (5 atoms): 66 to 296 s each on 8 vCPUs (AMD EPYC, Intel Xeon).", "r²SCAN+rVV10 single point of a molecule in the DFT code, with a search for lower electronic states, 2 runs (5 atoms): 41 to 69 s each on 8 vCPUs (AMD EPYC, Intel Xeon).", "rev-vdW-DF2 single point of a molecule in the DFT code, with a search for lower electronic states (5 atoms): 49 s on 8 vCPUs (AMD EPYC).", "RPBE single point of a molecule in the DFT code, with a search for lower electronic states (5 atoms): 30 s on 8 vCPUs (AMD EPYC).", "rev-vdW-DF2 single point, with a search for lower electronic states, 2 runs (74 atoms): 379 to 440 s each on 16 vCPUs (AMD EPYC, Intel Xeon 6975P-C).", "RPBE single point, with a search for lower electronic states, 2 runs (74 atoms): 335 to 347 s each on 16 vCPUs (AMD EPYC).", "rev-vdW-DF2 single points on 3 structures in the DFT code, with a search for lower electronic states (74 atoms): 1,259 s on 16 vCPUs (Intel Xeon).", "RPBE single points on 3 structures in the DFT code, with a search for lower electronic states (74 atoms): 790 s on 16 vCPUs (AMD EPYC).", "r²SCAN+rVV10 force constants by finite differences in the DFT code, 4 runs (69 to 74 atoms): 531 to 2,612 s each on 16 vCPUs (AMD EPYC, Intel Xeon).", "r²SCAN+rVV10 force constants by finite differences in the DFT code (5 atoms): 326 s on 8 vCPUs (AMD EPYC).", "search for paths from an adatom's other sides with the learned potential PET-MAD and D3(BJ) (74 atoms): 1,144 s on 16 vCPUs (AMD EPYC).", "relaxations with a learned potential, and not DFT (74 atoms): 1 s on one shared H100.", "r²SCAN+rVV10 rough relaxation of a proposed saddle across its mode in the DFT code, with the learned potential PET-MAD choosing the steps, 6 runs (74 atoms): 191 to 351 s each on 16 vCPUs (AMD EPYC 9755, Intel Xeon 6975P-C, Intel Xeon Platinum 8375C).", "r²SCAN+rVV10 rough relaxation of a proposed minimum in the DFT code, with the learned potential PET-MAD choosing the steps, 4 runs (74 atoms): 103 to 413 s each on 16 vCPUs (AMD EPYC, AMD EPYC 9755)."]}